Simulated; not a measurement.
{"formula": "GaTe", "space_group": "Fm-3m", "property": "phonon spectrum", "method": {"name": "harmonic phonons by finite displacements in r²SCAN", "program": "The DFT code for the forces and phonopy 4.13 for the interpolation, with our own scripts for the force constants and sums", "known_error": "In our tests on crystals that r²SCAN makes metals without moments, the entropy at 298 K was typically 2% from the measured one and at worst 13% too low (13 crystals), the highest optical frequency at Γ, without any longitudinal shift, typically 4% and at worst 14% (14), and the zone's boundary wasn't tested."}, "notes": ["The force constants are from frozen waves at 8 distinct wavevectors, on a superlattice that is at least 16 Å across.", "The electrons are smeared by 0.15 eV, which weakens any anomaly that comes from the Fermi surface.", "The sums over the modes are given whether or not the crystal survives to each temperature, and leave out anharmonicity, thermal expansion and the electrons' part.", "The k-points can move a metal's low modes far: in our tests a denser mesh raised one by half in one metal, and made a large imaginary one real in another.", "An instability that the Fermi surface causes between the calculated wavevectors could be missed, as could a weak one to a uniform strain.", "The Debye temperature is that of a Debye spectrum with the same mean frequency, and can lie far from the usual one, which rests on the sound waves.", "The dispersion's lines are in the reciprocal axes of the conventional cell, and run from Γ up to the wave that doubles the primitive cell. A point with * is interpolated, which is least sure for the lowest branches, and can make a real mode imaginary.", "The values leave out spin–orbit coupling."], "caution": "The crystal's structure or ground state is in some doubt; see the notes after the results.", "structure": {"cell": {"a": 5.859}, "sites": [["Ga", "4a", 0, 0, 0], ["Te", "4b", 0.5, 0.5, 0.5]], "relaxed_in": "r²SCAN", "starting_structure": "a calculated one from the Materials Cloud three-dimensional crystals database, as copied in the data set Massive Atomic Diversity"}, "values": {"has_imaginary_modes": false, "highest_frequency_cm-1": 154, "optical_frequencies_at_gamma_cm-1": [73, 73, 73], "frequencies_at_zone_boundary_cm-1": {"X": [45, 45, 61, 93, 93, 127], "L": [94, 94, 103, 106, 106, 154]}, "dispersion_cm-1": {"(ζ, 0, 0)": {"ζ = 0": [0, 0, 0, 73, 73, 73], "ζ = 1/4*": [21, 21, 56, 69, 69, 104], "ζ = 1/2": [43, 43, 79, 79, 103, 121], "ζ = 3/4*": [44, 44, 92, 93, 93, 124], "ζ = 1": [45, 45, 61, 93, 93, 127]}, "(ζ, ζ, 0)": {"ζ = 0": [0, 0, 0, 73, 73, 73], "ζ = 1/4*": [33, 48, 58, 70, 103, 104], "ζ = 1/2": [58, 95, 99, 101, 106, 135], "ζ = 3/4*": [54, 70, 84, 107, 113, 116], "ζ = 1": [45, 45, 61, 93, 93, 127]}, "(ζ, ζ, ζ)": {"ζ = 0": [0, 0, 0, 73, 73, 73], "ζ = 1/8*": [25, 25, 34, 80, 83, 83], "ζ = 1/4": [51, 51, 58, 101, 101, 112], "ζ = 3/8*": [77, 77, 89, 110, 110, 142], "ζ = 1/2": [94, 94, 103, 106, 106, 154]}}, "density_of_states": {"bin_width_cm-1": 10, "percent_of_modes": [0, 0, 1, 1, 3, 9, 9, 9, 9, 15, 21, 10, 7, 3, 1, 0]}, "mean_frequency_cm-1": 91, "mean_frequency_by_element_cm-1": {"Ga": 95, "Te": 88}, "debye_temperature_of_the_mean_frequency_K": 175, "widest_gap_cm-1": 0, "zero_point_energy_meV_per_atom": 17.0, "vibrational_free_energy_meV_per_atom": {"50 K": 16, "100 K": 8, "200 K": -23, "298 K": -66, "600 K": -243, "1000 K": -537}, "vibrational_entropy_J_per_K_mol_atoms": {"50 K": 8.3, "100 K": 21.1, "200 K": 37.1, "298 K": 46.8, "600 K": 64.1, "1000 K": 76.8}, "isochoric_heat_capacity_J_per_K_mol_atoms": {"50 K": 14.5, "100 K": 21.5, "200 K": 24.0, "298 K": 24.5, "600 K": 24.8, "1000 K": 24.9}, "isochoric_specific_heat_at_298_K_J_per_g_K": 0.248, "mean_on_site_force_constant_N_per_m": {"Ga": 40, "Te": 62}, "rms_displacement_along_one_axis_at_298_K_Å": {"Ga": 0.13, "Te": 0.108}, "rms_displacement_along_one_axis_at_0_K_Å": {"Ga": 0.053, "Te": 0.041}}, "measured": ["Measured on GaTe (monoclinic, C2/m): Debye temperature 158 K.", "Measured on GaTe (C2/m): heat capacity 48.96 J/(mol K) (298.15 K, adiabatic calorimetry).", "Measured on GaTe (C2/m): heat capacity 11.816 cal/(mol K) (298 K).", "Measured on GaTe (monoclinic layered, C2/m): highest zone-centre phonon 280 cm⁻¹ (300 K, Raman spectroscopy).", "Measured on GaTe (monoclinic, C2/m): highest zone-centre phonon 283.8 cm⁻¹ (angle-resolved polarized Raman).", "Measured on GaTe (C2/m): standard entropy 85.4 J/(mol K) (298 K, calorimetry).", "Measured on GaTe (C2/m): standard entropy 81.3 J/(mol K) (298.15 K, adiabatic calorimetry)."], "ground_state": {"method": "r²SCAN", "program": "dft", "energy_above_hull_meV_per_atom": 229, "magnetic_order": "none"}, "notes_on_the_results": {"notes": ["The zone's boundary is listed only where a wave doubles the cell. The softest mode there has 59% of its kinetic energy on Ga and 41% on Te, and moves the atoms mostly across the wavevector. Ga moves furthest.", "The spectrum has no gap wider than 6 cm⁻¹.", "The remaining notes are on the crystal's structure and ground state.", "The crystal lies 229 meV per atom above another structure of this formula, a measured one (COD 2107252) in space group C2/m."]}, "run_times": {"this_property": ["r²SCAN single point (2 atoms, 16×16×16 k-mesh): 7 s on 4 vCPUs (AMD EPYC).", "r²SCAN single point, 11 runs: from 15 s (2 atoms, 16×16×16 k-mesh) to 49 s (8 atoms, 1,024 k-points) on 16 vCPUs (AMD EPYC), summing to 5.8 min.", "phonopy, phonon spectrum and thermal properties from given force constants (2 atoms): 2 s on 4 vCPUs (AMD EPYC).", "phonopy, phonon density of states from given force constants (2 atoms): 2 s on 4 vCPUs (AMD EPYC).", "phonopy, phonon dispersion from given force constants (2 atoms): 2 s on 4 vCPUs (AMD EPYC).", "Together these used 93 vCPU-minutes."]}}